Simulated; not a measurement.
{"series": "Ions by the loss of CO from Ru(CO)ₙ(PH3), in the gas", "what_changes": "the number of CO ligands, n", "about": "These values are gathered from the members' own records, and the series may have further members that aren't given here. A pair of members is compared in the methods that have both. The methods disagree on it if two put it in opposite orders, each by more than any stated margin, and it's otherwise too close to tell if one is within that margin. Signs are counted likewise. A percentage is null where the mean size is within the margin. Agreement between methods doesn't show that they're right.", "quantities": [{"quantity": "the threshold at 0 K of dissociative ionisation, in eV", "methods_and_checks": ["A threshold is the least energy that an electron has to bring for the parts at rest, with no barrier or resonance calculated, and a negative one means that the step gives out energy. Single points in PySCF, in a triple-zeta basis with diffuse functions (quadruple zeta for CCSD(T)), on ωB97X-D3(BJ) structures, with a shared spin–orbit shift and, unless the value is vertical, zero-point energy. A member may never have been made. Each ion has the lowest form that any start reached. Other isomers weren't searched for, and may lie lower. The check that follows covers only the members that are marked as within it. On 16 measured thresholds of dissociative ionisation (of halomethanes, three hydrides and three carbonyls), ωB97M-V is off by a mean of 0.25 eV (2.1%), which passes the limit of 3% that was set beforehand, as do its trends."], "agreement": {"margin": 0.05, "all methods": {"on_each_pair's_order": {"agree": 4, "disagree": 2}}, "PBE0-D3(BJ) against ωB97M-V": {"on_each_pair's_order": {"agree": 5, "disagree": 0, "too_close_to_tell": 1}, "mean_difference": 0.427, "mean_absolute_difference_as_percent_of_the_mean_size": 5.3}, "r²SCAN-D4 against ωB97M-V": {"on_each_pair's_order": {"agree": 5, "disagree": 0, "too_close_to_tell": 1}, "mean_difference": 0.693, "mean_absolute_difference_as_percent_of_the_mean_size": 8.5}, "B2GP-PLYP-D3(BJ) against ωB97M-V": {"on_each_pair's_order": {"agree": 4, "disagree": 1, "too_close_to_tell": 1}, "mean_difference": 0.703, "mean_absolute_difference_as_percent_of_the_mean_size": 8.7}, "CCSD(T) against ωB97M-V": {"on_each_pair's_order": {"agree": 2, "disagree": 0, "too_close_to_tell": 1}, "mean_difference": 0.387, "mean_absolute_difference_as_percent_of_the_mean_size": 4.7}}}, {"quantity": "the threshold at 0 K of dissociative attachment, with the electron on what remains, in eV"}]}